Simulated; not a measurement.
{"formula": "HfSn2", "space_group": "P6_222", "property": "surface energy and work function", "of": {"face": "(1 1 -2 1)", "termination": "HfSn2, with HfSn2 at 0.43 Å and HfSn2 at 0.86 Å beneath it as cut"}, "method": {"name": "r²SCAN on a slab", "program": "dft", "known_error": "In our r²SCAN tests, work functions were 0.2 eV too low on average and up to 0.7 (37 faces of 16 crystals), and five elements' mean surface energies within 21% of measurement; compounds' are untested."}, "notes": ["The surface stress is rough: in our test on one face of a metal, it went from 0.8 to 1.9 N/m with the mesh and the thickness.", "The cut breaks 20.7 Hf–Sn (3.00 to 3.18 Å), 10.3 Sn–Sn (3.00 to 3.19 Å) and 5.2 Hf–Hf (3.75 Å) bonds per nm², for the two new faces together.", "The slab is bare and stoichiometric. A learned potential (PET-OMat) chose its cut and starting positions, from which r²SCAN relaxed it. A reconstruction may have been missed, and no other thickness was tried.", "The values leave out spin–orbit coupling."], "values": {"surface_energy_J_per_m2": 1.11, "work_function_eV": 4.18, "tensile_surface_stress_averaged_over_directions_N_per_m": 1.1, "outer_atoms_move_out_from_slab_middle_A": {"Sn": {"least": -0.03, "greatest": 0.14}, "Hf": -0.32}}, "structure": {"cell": {"a": 5.505, "c": 7.637}, "sites": [["Hf", "3c", 0.5, 0, 0], ["Sn", "6i", 0.1673, 0.3346, 0]], "relaxed_in": "r²SCAN", "starting_structure": "a calculated one from the Materials Project", "slab": {"atoms": 36, "thickness_A": 10.4, "surface_cell": {"a": 9.41, "b": 9.41, "gamma": 60.8}}}, "ground_state": {"method": "r²SCAN", "program": "dft", "energy_above_hull_meV_per_atom": 0, "magnetic_order": "none"}, "run_times": {"this_property": ["The learned potential PET-OMat, first guess at the structure, which DFT may not use (9 atoms): 8 s on 4 vCPUs (AMD EPYC).", "The learned potential PET-OMat, screening and relaxations of candidate slabs, 3 runs (at most 112 atoms): from 41 s (1 face) to 3.7 min (14 faces) on 16 vCPUs (AMD EPYC), summing to 5.2 min.", "r²SCAN relaxation in a fixed cell, 4 runs (cell with vacuum): from 34 s (18 atoms, 49 k-points, 5 steps) to 2.0 min (54 atoms, 21 k-points, 6 steps) on 16 vCPUs (AMD EPYC), summing to 5.0 min.", "r²SCAN single point, 6 runs: from 26 s (18 atoms, 100 k-points, cell with vacuum) to 2.0 min (54 atoms, 40 k-points, cell with vacuum) on 16 vCPUs (AMD EPYC), summing to 7.0 min.", "r²SCAN single point, 2 runs (9 atoms): 28 s (900 k-points) and 2.1 min (1,120 k-points) on 4 vCPUs (AMD EPYC).", "Together these used 4.8 vCPU-hours.", "These runs were for 4 cuts of its faces together."]}}